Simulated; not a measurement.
{"formula": "Na3Tl2RuO6", "space_group": "C2/m", "property": "plasma frequency and Fermi velocity", "method": {"name": "r²SCAN", "program": "The DFT code and BoltzTraP2 26.3.1", "known_error": "In our tests on 28 metals, its plasma frequencies missed the measured ones by 13% in the median and were mostly too high, most of all in the magnets Fe and FeSn, at 1.7 and 2.6 times the measured."}, "notes": ["BoltzTraP2 interpolated the bands from 2916 irreducible k-points. The sums over the Fermi surface are at 300 K, without spin–orbit coupling. The plasma frequency is Drude's, unscreened. All electrons are taken to have one mean free path λ, which isn't calculated. Correlations that make electrons heavier are left out.", "These are the figures of the magnetic order that is given, and can change much with that order.", "The remaining notes are on the crystal's structure and ground state.", "Without a U, r²SCAN can turn an insulating oxide or halide with moments into a metal.", "The magnetic orders were compared without spin–orbit coupling, which is strong on Ru, and can change which is lowest.", "r²SCAN can give a metal moments that are too large, or that the real one lacks, and can choose the wrong order."], "caution": "Some of these results are doubtful; see the notes after them.", "structure": {"cell": {"a": 5.847, "b": 10.108, "c": 5.653, "beta": 110.67}, "sites": [["Na", "2a", 0, 0, 0], ["Na", "4g", 0, 0.3394, 0], ["Tl", "4h", 0, 0.1676, 0.5], ["Ru", "2d", 0, 0.5, 0.5], ["O", "4i", 0.2836, 0, 0.7055], ["O", "8j", 0.2134, 0.357, 0.716]], "relaxed_in": "r²SCAN", "starting_structure": "a calculated one from the Alexandria database"}, "values": {"plasma_frequency_eV": 1.45, "rms_fermi_velocity_1e5_m_per_s": 2.09, "resistivity_times_mean_free_path_1e-16_ohm_m2": 64.4, "lowest_plasma_frequency_eV": 0.69, "highest_plasma_frequency_eV": 1.76, "resistivity_times_mean_free_path_along_best_axis_1e-16_ohm_m2": 44.7, "resistivity_times_mean_free_path_along_worst_axis_1e-16_ohm_m2": 237, "spin_polarisation_of_current_percent": -70}, "ground_state": {"method": "r²SCAN", "program": "dft", "energy_above_hull_meV_per_atom": 43, "magnetic_order": "ferromagnetic"}, "notes_on_the_results": {"notes": ["The plasma frequency is 1.76 eV along b, 1.66 along a and 0.69 normal to the ab plane, with a root mean square of 1.45.", "The resistivity times λ is 44.7 × 10⁻¹⁶ Ω m² along b, 50.1 along a and 237 normal to the ab plane, with a harmonic mean of 64.4.", "The mean plasma frequency is 0.56 eV for the majority spin and 1.34 eV for the minority spin, which add in squares. In these sums the two spins have 0.02 and 0.22 states per eV and atom, with root-mean-square velocities of 2.94 and 2.01 × 10⁵ m/s. With one relaxation time, the current's spin polarisation is 70%, in favour of the minority spin.", "In this method it has few carriers, whose number rests on a slight overlap of the bands, so these figures are only rough."]}, "run_times": {"this_property": ["r²SCAN single point with band energies, 9 runs (12 atoms, 600 k-points, spin-polarised): from 44 s (bands at 150 k-points) to 77 s (bands at 972 k-points) on 16 vCPUs (Intel Xeon), summing to 8.9 min.", "BoltzTraP2, band interpolation and Boltzmann transport, 4 runs (12 atoms, 3 bands): from 2 s (150 irreducible k-points) to 55 s (2,916 irreducible k-points) on 4 vCPUs (AMD EPYC), summing to 66 s.", "Together these used 2.4 vCPU-hours."]}}